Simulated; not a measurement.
{"formula": "MgCdSi2As4", "space_group": "I-4", "property": "Seebeck coefficient against doping and temperature", "of": {"carriers": "holes"}, "method": {"name": "Boltzmann equation at a constant relaxation time, on r²SCAN's bands with spin–orbit coupling", "program": "The DFT code and BoltzTraP2 26.3.1"}, "notes": ["BoltzTraP2 interpolated the bands from 356 k-points that symmetry leaves distinct, and misses further points near the edges by about 1 meV.", "Each mass is that of one parabolic band with as many holes and the same conductivity or Seebeck coefficient.", "The values without an axis are for grains of all orientations side by side.", "While one sign of carrier conducts, the coefficient depends on how the relaxation time changes with energy, and not on its length. The second set of values has scattering in proportion to the density of states, which in doped crystals missed measurements by more, nearly always falling short, and sometimes had the wrong sign.", "Doping only moves the Fermi level in the static crystal's bands, which is crude at 10²¹ per cm³. Phonon drag and polarons are left out, and whether the crystal can be so doped or so heated isn't calculated.", "The remaining notes are on the crystal's structure and ground state.", "The gap in r²SCAN is typically 20 to 30% too narrow, by our tests."], "caution": "Some of these results are doubtful; see the notes after them.", "structure": {"cell": {"a": 5.913, "c": 10.823}, "sites": [["Mg", "2a", 0, 0, 0], ["Cd", "2c", 0, 0.5, 0.25], ["Si", "2b", 0, 0, 0.5], ["Si", "2d", 0, 0.5, 0.75], ["As", "8g", 0.2114, 0.2535, 0.6229]], "relaxed_in": "r²SCAN", "starting_structure": "a calculated one from the Open Quantum Materials Database"}, "values": {"net_doping_per_cm3": [1e+18, 1e+19, 1e+20, 1e+21], "seebeck_coefficient_microvolt_per_K": {"300 K": [409, 236, 136, 73], "600 K": [610, 416, 249, 121], "900 K": [706, 509, 320, 154]}, "seebeck_coefficient_with_scattering_by_density_of_states_microvolt_per_K": {"300 K": [292, 116, 27, -1], "600 K": [440, 247, 91, 19], "900 K": [542, 345, 164, 45]}, "seebeck_coefficient_by_axis_microvolt_per_K": {"a": {"300 K": [435, 259, 141, 74], "600 K": [622, 428, 254, 122], "900 K": [712, 514, 323, 155]}, "c": {"300 K": [379, 207, 126, 71], "600 K": [588, 396, 239, 120], "900 K": [696, 500, 313, 152]}}, "conductivity_over_relaxation_time_1e18_per_ohm_m_s": {"300 K": [0.065, 0.6, 4.8, 37], "600 K": [0.046, 0.45, 4.1, 32], "900 K": [0.035, 0.34, 3.3, 27]}, "conductivity_over_relaxation_time_by_axis_1e18_per_ohm_m_s": {"a": {"300 K": [0.051, 0.5, 4.7, 36], "600 K": [0.043, 0.43, 4.1, 32], "900 K": [0.034, 0.34, 3.3, 27]}, "c": {"300 K": [0.091, 0.78, 5.0, 37], "600 K": [0.051, 0.5, 4.3, 32], "900 K": [0.036, 0.36, 3.4, 27]}}, "undoped_seebeck_coefficient_microvolt_per_K": {"900 K": -365}, "undoped_seebeck_coefficient_with_scattering_by_density_of_states_microvolt_per_K": {"900 K": -642}, "undoped_seebeck_coefficient_by_axis_microvolt_per_K": {"a": {"900 K": -407}, "c": {"900 K": -266}}, "undoped_conductivity_over_relaxation_time_1e18_per_ohm_m_s": {"900 K": 0.00049}, "undoped_conductivity_over_relaxation_time_by_axis_1e18_per_ohm_m_s": {"a": {"900 K": 0.00051}, "c": {"900 K": 0.00043}}, "undoped_carriers_of_each_sign_per_cm3": {"900 K": 4400000000000000.0}, "fermi_level_below_the_valence_band_top_eV": {"300 K": [-0.05, 0.02, 0.11, 0.26], "600 K": [-0.19, -0.07, 0.06, 0.23], "900 K": [-0.38, -0.21, -0.02, 0.19]}, "conductivity_mass_in_electron_masses": {"300 K": [0.44, 0.47, 0.59, 0.77], "600 K": [0.62, 0.63, 0.68, 0.88], "900 K": [0.82, 0.82, 0.85, 1.0]}, "seebeck_mass_in_electron_masses": {"300 K": [0.52, 0.61, 1.1, 2.5], "600 K": [1.2, 1.3, 1.6, 2.3], "900 K": [1.7, 1.7, 1.8, 2.1]}, "highest_power_factor_over_relaxation_time_1e10_W_per_m_K2_s": {"300 K": 20, "600 K": 47, "900 K": 64}, "doping_at_that_power_factor_per_cm3": {"300 K": 1e+21, "600 K": 9e+20, "900 K": 9e+20}, "seebeck_coefficient_at_that_power_factor_microvolt_per_K": {"300 K": 73, "600 K": 129, "900 K": 162}, "with_a_coefficient_of_at_least_100_microvolt_per_K": {"highest_power_factor_over_relaxation_time_1e10_W_per_m_K2_s": {"300 K": 15}, "doping_at_that_power_factor_per_cm3": {"300 K": 3e+20}, "seebeck_coefficient_at_that_power_factor_microvolt_per_K": {"300 K": 101}}, "gap_of_these_bands_eV": 1.53}, "ground_state": {"method": "r²SCAN", "program": "dft", "energy_above_hull_meV_per_atom": 0, "magnetic_order": "none"}, "notes_on_the_results": {"notes": ["The bands have a gap of 1.53 eV, against a gap of 1.58 eV without spin–orbit coupling.", "Within 0.3 eV of their top, the valence bands have maxima at Γ (one valley), at Γ (one valley, 0.17 eV lower) and at a point near k = (0.04, 0.6, 0) (4 valleys, 0.26 eV lower). Here k is in the reciprocal axes of the conventional cell. Valleys with a barrier of under 15 meV between them count as one.", "The undoped values hang on the gap, and the coefficient above all on the assumption that electrons and holes have the same relaxation time. At 900 K they hold only for a perfect crystal, since a real one's defects can outnumber so few carriers. At 300 and 600 K the gap is too wide for the sums to give them.", "The highest power factor is sought among the dopings of 10¹⁷ to 10²¹ per cm³ that give the coefficient the carriers' own sign, and leave the Fermi level within 0.5 eV of the gap. At 300 K it is still rising at one of those limits. At 300 K its coefficient is under 100 μV/K in size, so the carriers' own conduction of heat would leave a poor thermoelectric."], "on_the_method": {"known_error": "In our only tests with gaps over 1 eV in r²SCAN, on three oxides and TiCoSb, whose gaps reach 2.2 eV, it fell short of all 14 measured coefficients, typically by a third."}}, "run_times": {"this_property": ["r²SCAN+SOC single point with band energies, 4 runs (8 atoms, 4×4×4 k-mesh): from 11 s (bands at 21 k-points) to 52 s (bands at 184 k-points) on 16 vCPUs (AMD EPYC), summing to 2.0 min.", "BoltzTraP2, band interpolation and Boltzmann transport (8 atoms, 16 bands, 356 irreducible k-points): 16 s on 4 vCPUs (AMD EPYC).", "BoltzTraP2, band interpolation and search for valleys (8 atoms, 16 bands, 356 irreducible k-points): 16 s on 4 vCPUs (AMD EPYC).", "Together these used 34 vCPU-minutes."]}}